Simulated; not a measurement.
{"subject": "A step of wet etching: the Al–O bond of AlF₂(H₂O)–OAl(OH)₂(H₂O), attacked in water by HF with H₃O⁺, with 3 further water molecules", "context": "The cluster is a free molecule that stands for one site of Al₂O₃, with no lattice to hold it. A metal starts with at most four neighbours here, fewer than it has in many solids, and so may react far more easily than its film. Its levels include its uptake of water, which is taken to be fast, so they aren't like for like with a nonmetal's. It can take up only the case's own few waters, which it shares with any second metal, so it may still have too few. The etchant is met in acidified HF. Clusters and etchants are crossed systematically, so this needn't be a workable etch, and one step's rate isn't a film's etch rate.", "cluster_smiles": "[OH][Al]([OH])(<-[OH2])[O:2][Al:1](<-[OH2])([F])[F]", "etchant_smiles": "[FH:3].[OH3+]", "numbered_atoms": "1 is the centre, 2 leaves it, and 3 or an atom like it attacks. Protons on N, O, S and halogens are free to move, so the names are of the starting forms.", "total_charge": 1, "method": {"search": "A learned potential (OrbMol-v2), with a correction for the solvent that we fitted to DFT, searched at random for the complexes, intermediates and saddles, with protons passing directly or by way of the other molecules. It kept only paths on which the named etchant breaks the named bond, though a water may bind the centre too, and which leave the cluster's other bonds whole. So an attack by another of the molecules, on another bond or on a capping group may be faster. It also left out structures with a further bridge to a metal, which can be much lower. Most of that search ran on a quicker network that we taught to copy the potential, which then refined the lowest. A second search tried more of the waters on each metal, and other ways of sharing them and their protons, at the minima and saddles of the likelier paths, and a third did so again at those that then seemed to decide the barrier. DFT converged those that seemed clearly lower, and ωB97M-V chose among them. B3LYP-D4 binds each of a metal's ligands about 10 kJ/mol more weakly than ωB97M-V. That, and its liking for H₃O⁺, were then allowed for in choosing those forms, the paths and the side wells. All structures are closed shells, so no path by way of radicals, or of the solid's own electrons and holes, was searched.", "structures_and_vibrations": "B3LYP-D4 in PySCF, in a C-PCM continuum of water with SMD's radii (but at least 2 Å for metals), then converged the lowest candidates, followed each saddle downhill to both its ends by relaxations in short steps, and gave the vibrations, by differences of its forces. Its basis is def2-SVP on H to F, and def2-TZVP on heavier atoms without the main groups' f functions, with diffuse functions on N, chalcogens and halogens. Every structure, vibration and energy here is from DFT or beyond. ", "energies": "Final energies are single points by PySCF, in the def2-TZVPD basis with density fitting, in SMD's continuum of water at 25 °C, with SMD18's radii for Br and I and at least 2 Å for each metal. Elements past Kr have def2's scalar-relativistic core potentials, and there is no other relativity, no spin–orbit coupling and no counterpoise correction. The second continuum is C-PCM, with 1.2 times the van der Waals radii (1.32 Å for H, and at least 2.4 Å for metals) and no surface tensions. The values in a vacuum are on the same structures. There most ions with two or more negative charges don't bind their last electrons, which only the basis holds in. CCSD(T) is a composite estimate of its basis limit in a vacuum, with ωB97M-V's solvation energy added: Hartree–Fock in quadruple zeta, MP2's correlation extrapolated from triple and quadruple zeta (both by PySCF), and Psi4's DLPNO-CCSD(T) less its local MP2 in triple zeta, with its normal cut-offs, but for a tight one on pairs and looser ones on triples. The bases are jun-cc-pV(n+d)Z for H, B to F and Al to Cl, cc-pwCVnZ for the d block, and aug-cc-pwCVnZ less its highest diffuse shell for the heavier p block, with core potentials from Cu on. The d block's outer cores and the heavier p block's d shells are correlated, and other cores are frozen. On 14 small reactions of ours, the local approximation was 0.014 eV (0.6% of their mean size) from canonical CCSD(T) on average, and at most 0.04 eV (3%), and bound every complex a little too weakly.", "charges_and_bond_orders": "Charges, Wiberg's bond orders (both in intrinsic atomic orbitals) and frontier levels are ωB97M-V's in SMD. Atoms are numbered by their lines in that point's own structure, and angles are in degrees.", "free_energies": "A free energy adds to each method's energy the zero-point and thermal terms of a rigid rotor and harmonic oscillator, with Grimme's free-rotor entropy for soft modes, at 1 mol/L. Each state is the lowest arrangement that was found for it, with no symmetry number or entropy of conformers, so values are for one bond. Changes of conformer and of hydrogen bonds, the moves of protons away from an intermediate's centre or within the reactants' and products' complexes, and a metal's uptake of water are all taken to be fast.", "barriers_and_rates": "The barrier is the largest rise in free energy along the path, from the separate reactants, their complex, or any intermediate that is reached before that rise's top. B3LYP-D4, with estimated thermal terms, judges which minima off the path are so reached. But where such a minimum seemed deep enough to raise the barrier, and its way in lay within about 30 kJ/mol of that top, ωB97M-V at 25 °C settles it for all methods. Every method's barrier is along the path that is lowest by ωB97M-V, which needn't be its own lowest. Rates are Eyring's, with no tunnelling or recrossing. The continuum is that of pure water at 25 °C at every temperature, which is a rough stand-in for a hot or concentrated bath, and its own entropy is counted in the energy. Bringing molecules together costs a gas's entropy here, so a barrier from the separate reactants probably grows too fast with temperature, by roughly 15 kJ/mol in 100 K, and these rates give no reliable activation energy."}, "known_errors": "These calculations missed their check against measurements, in every method. On 31 measured rates of molecules in water, ωB97M-V's barriers are 13 kJ/mol (17%) off on average, which is over a hundredfold in rate. It orders 49 of 53 clearly different pairs of molecules' rates rightly, but its differences are about as far off as the measured ones are large. Against 19 etch rates of Si, Ge and their compounds, each taken as one site's barrier, it's 27 kJ/mol (30%) off, and orders only 16 of 21 clear pairs rightly, so it doesn't predict selectivities. Its 22 activation energies are 30 kJ/mol (51%) too low on average. No molecule tested an oxidation, fluoride's attack on Si, or any bond of Si or Ge but Si–O, and nothing tested HfO₂, ZrO₂, a low-k film or any III–V compound but AlN. For metals, ωB97M-V's barriers are 15 kJ/mol (29%) too low on average for eight exchanges on dissolved Al and Ga. Against nine etch rates of metals' oxides they are 44 (54%) too low, and order only 8 of 14 clear pairs rightly. In our own tests, three new searches in place of the one, with an earlier and less thorough way of following them up, moved 102 barriers by 4 kJ/mol (6%) on average, 13 of them by over 10, and by at most 26. Converging and vibrating the structures again in a triple-zeta basis on every atom moved 21 smaller cases' barriers by 1.2 kJ/mol (1.4%) on average, and by at most 4. The forces leave out the grid's response. Adding it, on a finer grid, moved 34 structures' free energies by 0.3 kJ/mol on average (0.4% of a typical barrier), and by at most 3.", "separate_reactants": {"about": "The zero of every level is the cluster alone at 1 mol/L, and the etchant together with its waters at 1 mol/L, each in the continuum. That leaves out the coming together of HF and H₃O⁺ from a dilute bath, whose free energy is +21 kJ/mol by ωB97M-V at 1 mol/L, from three waters round each. The cluster's form has OH(Al) and OH(Al)(Al) in place of the named form's O(Al)(Al) and OH₂(Al), since none was found that is clearly lower by ωB97M-V. Its metal has taken up no more water there, so the other levels include any that it then binds.", "cluster": {"centre": "Al6", "centre's_charge": 1.68, "centre's_neighbours": [{"atoms": "Al6–O5", "group": "OH(Al), which leaves", "length_ang": 1.817, "bond_order": 0.43, "charge": -0.9, "hydrogen_bonds_accepted": 0}, {"atoms": "Al6–O7", "group": "OH", "length_ang": 1.753, "bond_order": 0.56, "charge": -0.91, "hydrogen_bonds_accepted": 1, "angle_from_the_leaving_atom": 101}, {"atoms": "Al6–F8", "group": "F", "length_ang": 1.693, "bond_order": 0.57, "charge": -0.66, "hydrogen_bonds_accepted": 0, "angle_from_the_leaving_atom": 108}, {"atoms": "Al6–F9", "group": "F", "length_ang": 1.693, "bond_order": 0.57, "charge": -0.66, "hydrogen_bonds_accepted": 0, "angle_from_the_leaving_atom": 110}], "highest_filled_eV": -11.103, "lowest_empty_eV": 0.405}, "etchant_with_its_waters": {"molecules": "HF + H₃O⁺ + 3 H₂O", "highest_filled_eV": -12.274, "imaginary_modes_counted_as_real_per_cm": ["30i"]}}, "mechanism": "binding first: the metal takes a new group, beside its waters or in place of one, and the bond breaks afterwards", "lowest_path_found": [{"point": "the reactants' complex", "molecules": "Al₂H₁₆O₉F₂²⁺ + F⁻", "free_energy_at_25_C_kJ_per_mol": {"ωB97M-V": -77.7, "PBE0-D3(BJ)": -50.9, "r²SCAN-D4": -74.2, "LC-ωPBE-D3(BJ)": -70.0, "ωB97M-V in C-PCM": -89.3}, "energy_without_thermal_terms_by_ωB97M-V_kJ_per_mol": -172.2, "centre": "Al6", "centre's_charge": 1.52, "centre's_neighbours": [{"atoms": "Al6–O5", "group": "OH(Al), which leaves", "length_ang": 1.877, "bond_order": 0.39, "charge": -0.89, "hydrogen_bonds_accepted": 0}, {"atoms": "Al6–O7", "group": "OH₂", "length_ang": 1.953, "bond_order": 0.35, "charge": -0.73, "hydrogen_bonds_accepted": 0, "angle_from_the_leaving_atom": 86}, {"atoms": "Al6–F8", "group": "F", "length_ang": 1.806, "bond_order": 0.42, "charge": -0.63, "hydrogen_bonds_accepted": 1, "angle_from_the_leaving_atom": 95}, {"atoms": "Al6–F9", "group": "F", "length_ang": 1.75, "bond_order": 0.49, "charge": -0.69, "hydrogen_bonds_accepted": 0, "angle_from_the_leaving_atom": 171}, {"atoms": "Al6–O11", "group": "OH₂", "length_ang": 2.019, "bond_order": 0.3, "charge": -0.69, "hydrogen_bonds_accepted": 0, "angle_from_the_leaving_atom": 86}, {"atoms": "Al6–O14", "group": "OH₂", "length_ang": 1.946, "bond_order": 0.36, "charge": -0.74, "hydrogen_bonds_accepted": 0, "angle_from_the_leaving_atom": 87}]}, {"point": "saddle 1", "what": "Between the two ends of its descents, Al6–F10 forms.", "unstable_mode_per_cm": "105i", "that_mode_mostly_changes": ["Al6–F10"], "free_energy_at_25_C_kJ_per_mol": {"ωB97M-V": -59.9, "PBE0-D3(BJ)": -42.0, "r²SCAN-D4": -59.5, "LC-ωPBE-D3(BJ)": -53.2, "ωB97M-V in C-PCM": -63.2}, "energy_without_thermal_terms_by_ωB97M-V_kJ_per_mol": -148.8, "centre": "Al6", "centre's_charge": 1.6, "centre's_neighbours": [{"atoms": "Al6–O5", "group": "OH(Al), which leaves", "length_ang": 1.798, "bond_order": 0.45, "charge": -0.88, "hydrogen_bonds_accepted": 0}, {"atoms": "Al6–O3", "group": "OH", "length_ang": 1.756, "bond_order": 0.57, "charge": -0.94, "hydrogen_bonds_accepted": 1, "angle_from_the_leaving_atom": 107}, {"atoms": "Al6–F8", "group": "F", "length_ang": 1.694, "bond_order": 0.58, "charge": -0.65, "hydrogen_bonds_accepted": 0, "angle_from_the_leaving_atom": 117}, {"atoms": "Al6–F9", "group": "F", "length_ang": 1.735, "bond_order": 0.5, "charge": -0.64, "hydrogen_bonds_accepted": 1, "angle_from_the_leaving_atom": 101}, {"atoms": "Al6–F10", "group": "F", "length_ang": 2.676, "bond_order": 0.12, "charge": -0.65, "hydrogen_bonds_accepted": 2, "angle_from_the_leaving_atom": 75}]}, {"point": "intermediate 1", "what": "an intermediate with the bond whole, and a new group other than water on the metal", "molecules": "Al₂H₁₄O₈F₃⁺ + H₂O", "free_energy_at_25_C_kJ_per_mol": {"ωB97M-V": -110.7, "PBE0-D3(BJ)": -79.3, "r²SCAN-D4": -103.4, "LC-ωPBE-D3(BJ)": -97.4, "ωB97M-V in C-PCM": -124.2}, "energy_without_thermal_terms_by_ωB97M-V_kJ_per_mol": -201.9, "centre": "Al6", "centre's_charge": 1.52, "centre's_neighbours": [{"atoms": "Al6–O5", "group": "OH(Al), which leaves", "length_ang": 1.897, "bond_order": 0.39, "charge": -0.88, "hydrogen_bonds_accepted": 0}, {"atoms": "Al6–O3", "group": "OH₂", "length_ang": 1.996, "bond_order": 0.32, "charge": -0.74, "hydrogen_bonds_accepted": 0, "angle_from_the_leaving_atom": 88}, {"atoms": "Al6–F8", "group": "F", "length_ang": 1.798, "bond_order": 0.44, "charge": -0.66, "hydrogen_bonds_accepted": 1, "angle_from_the_leaving_atom": 92}, {"atoms": "Al6–F9", "group": "F", "length_ang": 1.765, "bond_order": 0.47, "charge": -0.7, "hydrogen_bonds_accepted": 0, "angle_from_the_leaving_atom": 95}, {"atoms": "Al6–F10", "group": "F", "length_ang": 1.81, "bond_order": 0.4, "charge": -0.64, "hydrogen_bonds_accepted": 1, "angle_from_the_leaving_atom": 94}, {"atoms": "Al6–O13", "group": "OH₂", "length_ang": 2.009, "bond_order": 0.31, "charge": -0.69, "hydrogen_bonds_accepted": 0, "angle_from_the_leaving_atom": 175}]}, {"point": "saddle 2", "what": "Between the two ends of its descents, Al6–O5 breaks.", "unstable_mode_per_cm": "46i", "that_mode_mostly_changes": ["O5–Al6"], "free_energy_at_25_C_kJ_per_mol": {"ωB97M-V": -67.8, "PBE0-D3(BJ)": -48.0, "r²SCAN-D4": -61.4, "LC-ωPBE-D3(BJ)": -56.8, "ωB97M-V in C-PCM": -80.2}, "energy_without_thermal_terms_by_ωB97M-V_kJ_per_mol": -154.3, "centre": "Al6", "centre's_charge": 1.63, "centre's_neighbours": [{"atoms": "Al6–O5", "group": "OH(Al), which leaves", "length_ang": 2.953, "bond_order": 0.08, "charge": -0.91, "hydrogen_bonds_accepted": 1}, {"atoms": "Al6–F8", "group": "F", "length_ang": 1.7, "bond_order": 0.55, "charge": -0.67, "hydrogen_bonds_accepted": 0, "angle_from_the_leaving_atom": 74}, {"atoms": "Al6–F9", "group": "F", "length_ang": 1.724, "bond_order": 0.49, "charge": -0.63, "hydrogen_bonds_accepted": 1, "angle_from_the_leaving_atom": 74}, {"atoms": "Al6–F10", "group": "F", "length_ang": 1.712, "bond_order": 0.54, "charge": -0.67, "hydrogen_bonds_accepted": 0, "angle_from_the_leaving_atom": 178}, {"atoms": "Al6–O11", "group": "OH", "length_ang": 1.758, "bond_order": 0.56, "charge": -0.92, "hydrogen_bonds_accepted": 1, "angle_from_the_leaving_atom": 74}]}, {"point": "the products' complex", "molecules": "AlH₁₁O₆²⁺ + AlHOF₃⁻ + 2 H₂O", "free_energy_at_25_C_kJ_per_mol": {"ωB97M-V": -79.5, "PBE0-D3(BJ)": -61.7, "r²SCAN-D4": -71.8, "LC-ωPBE-D3(BJ)": -66.0, "ωB97M-V in C-PCM": -84.0}, "energy_without_thermal_terms_by_ωB97M-V_kJ_per_mol": -172.2, "centre": "Al6", "centre's_charge": 1.67, "centre's_neighbours": [{"atoms": "Al6–O5", "group": "OH₂(Al), which leaves", "length_ang": 5.698, "bond_order": 0, "charge": -0.71, "hydrogen_bonds_accepted": 0}, {"atoms": "Al6–O7", "group": "OH", "length_ang": 1.757, "bond_order": 0.55, "charge": -0.91, "hydrogen_bonds_accepted": 2}, {"atoms": "Al6–F8", "group": "F", "length_ang": 1.712, "bond_order": 0.52, "charge": -0.64, "hydrogen_bonds_accepted": 1}, {"atoms": "Al6–F9", "group": "F", "length_ang": 1.715, "bond_order": 0.51, "charge": -0.63, "hydrogen_bonds_accepted": 1}, {"atoms": "Al6–F10", "group": "F", "length_ang": 1.692, "bond_order": 0.57, "charge": -0.66, "hydrogen_bonds_accepted": 0}]}], "barrier": {"at_25_C_kJ_per_mol": {"ωB97M-V": 42.9, "PBE0-D3(BJ)": 31.3, "r²SCAN-D4": 42.0, "LC-ωPBE-D3(BJ)": 40.6, "ωB97M-V in C-PCM": 44.0}, "range_over_the_methods_kJ_per_mol": 12.7, "that_range_as_percent_of_ωB97M-V's_barrier": 30, "by_ωB97M-V_it_runs": "from intermediate 1 to saddle 2", "its_parts_by_ωB97M-V_kJ_per_mol": {"energy_in_a_vacuum": 126.8, "the_continuum": -79.3, "zero_point_energy": -2.7, "thermal_enthalpy": -1.1, "minus_T_times_entropy": -0.9}, "the_same_rise_by_the_structures'_B3LYP-D4_kJ_per_mol": 27.8}, "rates": [{"celsius": 25, "barrier_by_ωB97M-V_kJ_per_mol": 42.9, "log10_of_the_rate_per_second_with_1_mol_per_L_of_etchant_with_its_parts_together": {"ωB97M-V": 5.3, "PBE0-D3(BJ)": 7.3, "r²SCAN-D4": 5.4, "LC-ωPBE-D3(BJ)": 5.7, "ωB97M-V in C-PCM": 5.1}}, {"celsius": 80, "barrier_by_ωB97M-V_kJ_per_mol": 43.1, "log10_of_the_rate_per_second_with_1_mol_per_L_of_etchant_with_its_parts_together": {"ωB97M-V": 6.5, "PBE0-D3(BJ)": 8.2, "r²SCAN-D4": 6.6, "LC-ωPBE-D3(BJ)": 6.8, "ωB97M-V in C-PCM": 6.3}}], "net_reaction": {"about": "That bond's reaction with the neutral reagent, between separate molecules in the continuum with no explicit water, each at 1 mol/L but for water, which is pure. The form of [OH][Al]([OH])(<-[OH2])[O][Al](<-[OH2])([F])[F] that is used has OH(Al) and OH(Al)(Al) in place of the named form's O(Al)(Al) and OH₂(Al), since none was found that is clearly lower by ωB97M-V. Against eight measured equilibria, ωB97M-V's net reactions are 28 kJ/mol (109%) too favourable for the four in which HF replaces a borate's OH, and 6 (47%) off on average for the rest. Against the NBS tables (Wagman et al., J. Phys. Chem. Ref. Data 11, Suppl. 2, 1982), ωB97M-V in SMD hydrates a lone HF 14 kJ/mol (43%) too weakly, and a water 4 kJ/mol (16%) too strongly, which by itself makes the side with HF too high.", "smiles": "F + [OH][Al]([OH])(<-[OH2])[O][Al](<-[OH2])([F])[F] >> [OH2]->[Al]([F])([F])[F] + [OH][Al]([OH])([OH])<-[OH2]", "free_energy_at_25_C_kJ_per_mol": {"ωB97M-V": -16.5, "PBE0-D3(BJ)": -9.5, "r²SCAN-D4": -12.7, "LC-ωPBE-D3(BJ)": -12.8, "CCSD(T)": -19.3, "ωB97M-V in C-PCM": -3.6}, "energy_without_thermal_terms_by_ωB97M-V_kJ_per_mol": 0.8}, "other_saddles_or_held_points": {"about": "These are the structures' own B3LYP-D4 energies, with no thermal terms, above the reactants' complex. None is on the paths above.", "list": [{"between": ["intermediate 1", "an intermediate with the bond whole, and a new group other than water on the metal"], "is_a_saddle": true, "energy_kJ_per_mol": 19.3, "changing_bonds_ang": ["O–H 1.32", "O–H 1.12"]}, {"between": ["the reactants' complex", "an intermediate with the bond whole, and a new group other than water on the metal"], "is_a_saddle": true, "energy_kJ_per_mol": 71.3, "changing_bonds_ang": ["Al–F 2.52", "F–H 0.99", "O–H 1.48"]}, {"between": ["the reactants' complex", "an intermediate with the bond whole, and a new group other than water on the metal"], "is_a_saddle": true, "energy_kJ_per_mol": 76.2, "changing_bonds_ang": ["Al–F 2.31"]}]}, "starts_in_the_search": 11058, "series": ["MF₂(H₂O)–OM(OH)₂(H₂O), in which what changes is the element M", "AlF₂(H₂O)–OAl(OH)₂(H₂O) with each etchant"], "structures_ang": {"the separate cluster": ["O 0.246 2.043 1.744", "Al 0.892 0.700 0.873", "O 0.935 1.002 -0.944", "O 2.445 0.309 1.514", "O -0.216 -0.752 0.807", "Al -1.362 -1.384 -0.453", "O -0.749 -0.586 -1.889", "F -1.219 -3.070 -0.473", "F -2.950 -0.953 -0.053", "H -0.648 2.347 1.539", "H 0.955 1.908 -1.293", "H -0.199 -1.282 1.624", "H 2.963 -0.393 1.098", "H -1.347 -0.319 -2.601", "H 0.253 0.431 -1.492"], "the reactants' complex": ["O 0.708 2.150 -0.339", "Al 1.316 0.479 0.015", "O 1.898 -1.335 0.297", "O 2.116 0.338 -1.781", "O -0.314 -0.239 -0.538", "Al -2.087 -0.004 0.032", "O -1.832 1.872 -0.448", "F -1.649 0.363 1.745", "F -3.807 0.181 0.297", "F 0.114 -2.837 1.030", "O -2.618 -0.365 -1.882", "O 0.839 0.611 1.901", "O 3.106 1.102 0.576", "O -2.109 -1.915 0.401", "H 1.084 2.878 0.171", "H 1.160 -2.002 0.633", "H 1.760 0.929 -2.465", "H 2.213 -0.540 -2.184", "H -0.833 2.121 -0.399", "H -2.322 2.524 0.077", "H 2.715 -1.504 0.790", "H -2.076 -0.914 -2.472", "H -0.190 -1.023 -1.091", "H -3.536 -0.660 -1.998", "H -0.161 0.534 1.990", "H 1.221 -0.058 2.491", "H 3.426 0.923 1.476", "H 3.856 0.951 -0.024", "H -1.206 -2.321 0.691", "H -2.790 -2.239 1.009"], "saddle 1": ["O -0.384 0.386 1.918", "Al -0.597 -0.678 0.380", "O 2.645 0.651 0.729", "O -2.318 0.131 0.140", "O 0.193 0.623 -0.725", "Al 1.838 1.347 -0.667", "O 1.117 -1.478 0.786", "F 1.968 2.980 -1.096", "F 2.606 0.524 -1.988", "F 0.512 2.525 1.336", "O -1.458 -2.082 1.407", "O -0.812 -1.780 -1.162", "O 1.229 -1.707 -2.760", "O -1.927 2.703 0.293", "H 0.042 1.352 1.739", "H 2.506 1.118 1.566", "H -2.807 -0.091 -0.669", "H -2.489 3.191 0.914", "H 1.452 -2.158 0.177", "H -0.351 0.862 -1.491", "H -0.915 -2.669 1.959", "H 1.741 -0.895 -2.543", "H -2.256 -1.864 1.919", "H 1.836 -0.768 0.865", "H -0.047 -1.775 -1.832", "H -1.114 -2.695 -1.053", "H 1.024 -1.640 -3.706", "H 0.045 -0.005 2.693", "H -2.273 1.146 0.200", "H -1.009 2.746 0.673"], "intermediate 1": ["O -0.845 0.775 1.619", "Al -0.654 -0.976 0.783", "O 2.667 0.080 0.353", "O -2.323 -0.684 -0.174", "O 0.227 -0.332 -0.712", "Al 1.531 1.016 -0.994", "O 0.915 -1.308 1.621", "F 0.445 1.899 -2.122", "F 2.387 0.146 -2.269", "F 0.973 2.015 0.409", "O -1.790 -1.627 2.269", "O -0.767 -2.821 0.107", "O 2.978 2.400 -1.155", "O -2.158 1.475 -1.647", "H -1.703 1.219 1.523", "H 2.063 -0.504 0.940", "H -2.329 0.137 -0.766", "H -1.204 1.634 -1.860", "H 3.303 -0.523 -0.062", "H -0.163 -0.604 -1.554", "H -1.788 -2.581 2.455", "H 3.379 2.511 -2.033", "H -1.719 -1.175 3.126", "H 0.920 -1.302 2.587", "H -1.260 -2.995 -0.713", "H 0.066 -3.318 0.050", "H 2.777 3.292 -0.828", "H -0.154 1.393 1.225", "H -3.156 -0.703 0.322", "H -2.617 1.461 -2.500"], "saddle 2": ["O 0.883 -0.984 -1.084", "Al -0.531 -0.190 -0.060", "O 0.244 -0.928 1.571", "O -2.095 0.418 0.941", "O 0.370 1.348 0.150", "Al 3.263 1.171 0.712", "O -1.495 -1.856 -0.314", "F 2.895 2.830 0.722", "F 2.479 0.355 2.013", "F 4.930 1.066 1.089", "O 3.013 0.360 -0.827", "O 0.178 2.496 -2.218", "O -3.561 -1.785 1.381", "O -1.397 0.433 -1.700", "H 0.713 -1.172 -2.020", "H 0.347 -1.889 1.658", "H -2.752 -0.256 1.253", "H -1.941 1.036 1.673", "H -2.275 -2.056 0.268", "H -0.980 -2.672 -0.416", "H 3.792 -0.036 -1.244", "H 1.775 -0.468 -1.028", "H 0.161 1.906 0.909", "H 1.112 -0.510 1.808", "H 0.962 2.294 -2.752", "H 0.410 2.211 -1.287", "H -4.480 -1.865 1.076", "H -3.526 -2.234 2.241", "H -1.600 -0.215 -2.393", "H -0.894 1.189 -2.123"], "the products' complex": ["O -2.119 0.899 0.371", "Al -1.309 -0.854 0.051", "O -2.300 -1.741 1.237", "O 0.126 -0.375 1.259", "O -0.330 -2.445 -0.507", "Al 0.919 3.034 0.433", "O -0.209 2.277 1.548", "F 2.500 2.411 0.635", "F 0.398 2.551 -1.127", "F 0.963 4.722 0.546", "O -0.411 0.029 -1.440", "O 2.712 -0.313 0.481", "O 1.782 -1.477 -1.769", "O -2.729 -1.202 -1.264", "H -1.534 1.558 0.851", "H -3.264 -2.004 -1.144", "H 0.079 0.569 1.566", "H 1.071 -0.496 0.972", "H -2.966 0.867 0.845", "H -0.363 2.663 2.422", "H -0.183 0.984 -1.341", "H -0.232 -3.144 0.160", "H 0.542 -2.335 -0.973", "H 0.414 -0.410 -1.770", "H 3.402 -0.672 1.060", "H 2.795 0.664 0.529", "H 2.363 -1.756 -2.493", "H 2.344 -1.083 -1.059", "H -2.523 -1.134 -2.211", "H -1.940 -1.786 2.131"]}, "run_times": ["search by a learned potential (OrbMol-v2) plus a model of solvation (30 atoms): 817 s on 32 vCPUs (AMD EPYC).", "convergence of saddles, with the descents to their ends, by B3LYP-D4 in C-PCM water, in PySCF, 8 runs (30 atoms): 714 to 1,770 s each on 16 vCPUs (AMD EPYC, Intel Xeon).", "relaxation of the lowest candidates by B3LYP-D4 in C-PCM water, in PySCF, 6 runs (30 atoms): 409 to 660 s each on 16 vCPUs (AMD EPYC, Intel Xeon).", "search by a learned potential (OrbMol-v2) plus a model of solvation, 7 runs (15 to 30 atoms): 74 to 2,091 s each on 16 vCPUs (AMD EPYC, Intel Xeon).", "vibrations by B3LYP-D4 in C-PCM water, in PySCF, 5 runs (30 atoms): 756 to 1,405 s each on 32 vCPUs (AMD EPYC, Intel Xeon).", "def2-TZVPD single points in PySCF, in four functionals in SMD water, and in ωB97M-V also in C-PCM and a vacuum, 9 runs (30 atoms): 743 to 1,068 s each on 8 vCPUs (AMD EPYC, Intel Xeon).", "relaxation of the lowest candidates by B3LYP-D4 in C-PCM water, in PySCF, 2 runs (15 atoms): 231 to 440 s each on 8 vCPUs (AMD EPYC).", "vibrations by B3LYP-D4 in C-PCM water, in PySCF, 2 runs (15 atoms): 202 to 311 s each on 16 vCPUs (AMD EPYC).", "def2-TZVPD single points in PySCF, in four functionals in SMD water, and in ωB97M-V also in C-PCM and a vacuum, 6 runs (2 to 15 atoms): 11 to 401 s each on 4 vCPUs (AMD EPYC).", "relaxation of the lowest candidates by B3LYP-D4 in C-PCM water, in PySCF, 8 runs (2 to 15 atoms): 12 to 165 s each on 4 vCPUs (AMD EPYC, Intel Xeon).", "vibrations by B3LYP-D4 in C-PCM water, in PySCF, 4 runs (2 to 15 atoms): 7 to 311 s each on 4 vCPUs (AMD EPYC, Intel Xeon).", "search by a learned potential (OrbMol-v2) plus a model of solvation, 3 runs (2 to 10 atoms): 11 to 229 s each on 4 vCPUs (AMD EPYC)."]}